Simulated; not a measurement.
{"formula": "TiNiGe", "space_group": "F-43m", "property": "lattice thermal conductivity", "of": {"temperature_K": 300}, "method": {"name": "the phonons' Boltzmann equation with three-phonon, four-phonon and isotope scattering, and wave-like tunnelling between branches, on forces from r²SCAN", "program": "The DFT code, phono3py 4.13 and FourPhonon 1.3, with our own scripts for the force constants", "known_error": "In our test of r²SCAN near 300 K on 44 crystals that are bonded in three dimensions, it lay typically 13% above single crystals' measured values and 50% above polycrystals', and one in ten was off by a factor of 2."}, "notes": ["The conductivity is a mean over directions, for the perfect lattice as it is at 0 K, whether or not that survives to this temperature.", "The force constants were fitted to the forces in 78 randomly displaced supercells, with Born charges found by perturbation theory with r²SCAN.", "The strongest bonds set the cubic forces' share, which says little of a loosely held atom.", "The carriers' medians are weighted by the heat that each mode carries, and that of the free path needn't be the product of the other two. These medians follow whichever modes still carry the heat, so more scattering can raise them.", "Branches are counted from the lowest at each wavevector.", "The phonons' mesh has 4,913 wavevectors, and a listed mode's share of the heat is that of all its equivalent wavevectors together. The modes nearest Γ also stand for the longer waves that the mesh misses, so their shares, and those of the lowest frequencies, depend on the mesh.", "The grains' walls are taken to scatter every phonon.", "The crystal is taken as perfectly ordered, and any mixing of its elements on one kind of site, as in a solid solution, would usually lower the conductivity, and greatly if their masses differ widely.", "Wavevectors q are in the reciprocal axes of the conventional cell.", "The remaining notes are on the crystal's structure and ground state.", "In an intermetallic compound, boride, carbide or silicide of a transition metal, the gap in r²SCAN can be too wide as well as too narrow."], "structure": {"cell": {"a": 5.619}, "sites": [["Ti", "4a", 0, 0, 0], ["Ni", "4c", 0.25, 0.25, 0.25], ["Ge", "4b", 0.5, 0.5, 0.5]], "relaxed_in": "r²SCAN", "starting_structure": "a calculated one from the Alexandria database"}, "values": {"conductivity_W_per_m_K": 26, "isotopically_pure_conductivity_W_per_m_K": 30, "conductivity_in_100_nm_grains_W_per_m_K": 15, "frequency_below_which_heat_is_carried_in_100_nm_grains_cm-1": {"50%": 133, "90%": 228}, "percent_of_heat_by_the_lowest_three_branches_in_100_nm_grains": 83, "lattice_thermal_diffusivity_mm2_per_s": 10, "isochoric_heat_capacity_MJ_per_m3_K": 2.53, "heat_carriers": {"median_free_path_nm": 51, "median_speed_km_per_s": 3.4, "median_lifetime_ps": 13, "percent_of_heat_capacity_that_carries_half_the_heat": 2.7}, "frequency_below_which_heat_is_carried_cm-1": {"50%": 108, "90%": 210}, "percent_of_heat_by_frequency_cm-1": {"0 to 25": 5, "25 to 50": 15, "50 to 75": 12, "75 to 100": 13, "100 to 125": 14, "125 to 150": 14, "150 to 175": 9, "175 to 200": 5, "200 to 225": 4, "225 to 250": 4, "over 250": 3}, "percent_of_heat_by_branch": {"1": 26, "2": 27, "3": 35, "4": 4, "5": 1, "6": 4, "7 to 9": 2}, "modes_that_carry_the_most_heat": [{"branch": 3, "at": "q = (1/17, 1/17, 1/17)", "equivalent_wavevectors": 8, "frequency_cm-1": 40, "speed_km_per_s": 6.6, "lifetime_ps": 100, "percent_of_heat": 4.6}, {"branch": 3, "at": "q = (3/17, 1/17, 1/17)", "equivalent_wavevectors": 24, "frequency_cm-1": 74, "speed_km_per_s": 6.2, "lifetime_ps": 36, "percent_of_heat": 3.1}, {"branch": 1, "at": "q = (1/17, 1/17, 1/17)", "equivalent_wavevectors": 8, "frequency_cm-1": 22, "speed_km_per_s": 3.6, "lifetime_ps": 200, "percent_of_heat": 2.7}, {"branch": 2, "at": "q = (1/17, 1/17, 1/17)", "equivalent_wavevectors": 8, "frequency_cm-1": 22, "speed_km_per_s": 3.6, "lifetime_ps": 200, "percent_of_heat": 2.7}, {"branch": 3, "at": "q = (2/17, 0, 0)", "equivalent_wavevectors": 6, "frequency_cm-1": 44, "speed_km_per_s": 6.2, "lifetime_ps": 74, "percent_of_heat": 2.1}, {"branch": 3, "at": "q = (2/17, 2/17, 0)", "equivalent_wavevectors": 12, "frequency_cm-1": 64, "speed_km_per_s": 6.3, "lifetime_ps": 38, "percent_of_heat": 1.9}, {"branch": 2, "at": "q = (3/17, 1/17, 1/17)", "equivalent_wavevectors": 24, "frequency_cm-1": 44, "speed_km_per_s": 3.7, "lifetime_ps": 48, "percent_of_heat": 1.5}, {"branch": 2, "at": "q = (2/17, 0, 0)", "equivalent_wavevectors": 6, "frequency_cm-1": 27, "speed_km_per_s": 3.8, "lifetime_ps": 130, "percent_of_heat": 1.4}], "heat_capacity_weighted_anharmonic_linewidth_percent_of_frequency": 0.31, "cubic_forces_at_classical_thermal_displacements_percent_of_harmonic": 13, "four_phonon_percent_of_heat_carrying_phonons_scattering": 4, "tunnelling_percent_of_conductivity": 0}, "ground_state": {"method": "r²SCAN", "program": "dft", "energy_above_hull_meV_per_atom": 0, "magnetic_order": "none"}, "notes_on_the_results": {"notes": ["The conductivity would be 5% higher without four-phonon scattering, and 3% lower in the relaxation-time approximation.", "Our own correction for the longest sound waves, which phono3py's mesh samples poorly, gives 8% of the conductivity.", "By the fitted force constants, the lowest optical mode at Γ is 245 cm⁻¹, with 59% of its kinetic energy on Ge, 23% on Ni and 18% on Ti; and the lowest mode of the waves that double the cell, at L, is 141 cm⁻¹, moving the atoms mostly across the wavevector, with 45% of its kinetic energy on Ni, 40% on Ge and 14% on Ti. A mode can be low because its atoms are heavy, so these shares needn't show which atom is held most loosely.", "A separate calculation of its harmonic spectrum, by frozen waves, found no imaginary mode at its own wavevectors."]}, "run_times": {"this_property": ["Drawing of randomly displaced supercells: 1 s on 4 vCPUs (AMD EPYC).", "r²SCAN single point, 78 runs: from 11 s (18 atoms, 24 k-points) to 51 s (30 atoms, 18 k-points) on 4 vCPUs, summing to 30 min.", "r²SCAN single point, 4 runs (30 atoms): from 15 s (36 k-points) to 21 s (32 k-points) on 16 vCPUs (AMD EPYC), summing to 71 s.", "r²SCAN DFPT permittivity and Born charges with their ground state (3 atoms, 7×7×7 k-mesh, further k-points of its own for the field's response): 8 s on 4 vCPUs (Intel Xeon).", "phono3py and FourPhonon, phonon Boltzmann transport with three-phonon scattering and randomly sampled four-phonon processes, after a fit of force constants to given forces (3 atoms, 4,913 three-phonon q-points): 98 s on 16 vCPUs (AMD EPYC).", "Together these used 2.8 vCPU-hours."]}}